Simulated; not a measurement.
{"formula": "CsGeB3O7", "space_group": "Pna2_1", "property": "an insulator's optical gap, which is its quasiparticle gap less the exciton's binding", "method": {"name": "G₀W₀ with the Bethe–Salpeter equation, starting from the crystal as relaxed in r²SCAN", "program": "dft", "as_run": ["Optical gap by G₀W₀ and the Bethe–Salpeter equation, in the DFT code, from r²SCAN's states on its structure from r²SCAN. Spin–orbit coupling, phonons and the ions' screening are left out."], "by_quantity": ["optical gap: G₀W₀ and the Bethe–Salpeter equation, for the lowest exciton, which may be dark or indirect"], "in_general": "The lowest singlet exciton's binding energy is taken off G₀W₀'s gap from r²SCAN, which copper can make 1 eV too low. Spin–orbit coupling, phonons and the ions' screening are left out. The result missed 45 measured optical gaps above 3 eV by 0.4 eV on average, against HSE06's 0.8. It was 0.3 eV too high in d⁰ and f⁰ oxides under 5 eV, probably partly because our basis is incomplete, and averaged 0.3 too low above 5 eV. The DFT code calculates the quasiparticle levels and solves the equation. Our own scripts extrapolate both in k-points and basis, subtract the binding from the gap, and use the Wannier–Mott formula for an exciton that is too wide.", "caveats": ["No parameter was fitted to measurement, but r²SCAN is G₀W₀'s usual start here because it came nearest to measured gaps in tests, which may have included this crystal."]}, "notes": ["Optical gap by G₀W₀ and the Bethe–Salpeter equation, in the DFT code, from r²SCAN's states on its structure from r²SCAN. Spin–orbit coupling, phonons and the ions' screening are left out."], "values": {"optical_gap_by_G₀W₀_and_the_Bethe–Salpeter_equation_in_eV": 7.02, "energy_of_the_lowest_direct_exciton_by_G₀W₀_and_the_Bethe–Salpeter_equation_in_eV": 7.02, "excess_of_the_least_direct_gap_over_the_band_gap_by_G₀W₀_before_the_exciton_in_eV": 0, "binding_energy_of_the_exciton_that_the_optical_gap_counts_in_eV": 1.3, "band_gap_by_G₀W₀_before_the_exciton_in_eV": 8.32, "is_found_to_have_a_dark_or_weak_lowest_exciton_with_no_bright_line_within_0.4_eV_(counted_as_no_if_its_brightness_isn't_calculated)": true}, "structure": {"cell": {"a": 9.58, "b": 9.855, "c": 7.018}, "sites": [["Cs", "4a", 0.0035, 0.1723, 0], ["Ge", "4a", 0.2275, 0.3891, 0.4876], ["B", "4a", 0.0411, 0.718, 0.9531], ["B", "4a", 0.1517, 0.5644, 0.1919], ["B", "4a", 0.1733, 0.509, 0.8612], ["O", "4a", 0.0744, 0.6741, 0.1477], ["O", "4a", 0.0932, 0.6159, 0.8129], ["O", "4a", 0.1043, 0.8507, 0.9147], ["O", "4a", 0.1095, 0.2625, 0.4307], ["O", "4a", 0.1856, 0.5459, 0.3802], ["O", "4a", 0.1997, 0.4767, 0.0523], ["O", "4a", 0.2356, 0.4222, 0.7346]], "relaxed_in": "r²SCAN", "starting_structure": "a measured one from the Crystallography Open Database"}, "notes_on_the_results": {"notes": ["Band gap by G₀W₀: 8.32 eV, direct, at Γ. Other k-points, in another valley or along a flat band, lie so near an edge in energy that whether the gap is direct is too close to tell. Taken at face value, the valence band is 0.04 eV lower at a point near k = (0, 0, 0.33) than at Γ. Here k is in the reciprocal axes of the conventional cell.", "On r²SCAN's bands, all moved by one shift, the equation binds the lowest singlet exciton by 1.43 eV below the least direct gap, with an electronic permittivity of 2.34 in the random-phase approximation, after numerical corrections to the 1.34 and 1.34 eV that meshes of 16 and 36 k-points give. On G₀W₀'s own levels, by a run on a coarse mesh, that becomes 1.30 eV.", "The lowest singlet is weak, with an oscillator strength of about 0.02 per nm³, under the 0.1 that counts as bright. It sets the optical gap all the same, since it can still absorb a little, by itself or with a phonon. The first bright line lies about 503 meV above it.", "Optical gap: 7.02 eV, with a numerical error of about 0.12 eV."], "on_the_method": {"uncertainty_of_the_calculation": {"optical gap": "0.12 eV"}}}, "run_times": {"this_calculation": ["G₀W₀@r²SCAN quasiparticle energies with their ground state, 2 runs (48 atoms): 92 s (2 k-points, 1,767 bands, 105 eV screening cutoff) and 1.8 min (4 k-points, 1,653 bands, 100 eV screening cutoff) on 16 vCPUs.", "G₀W₀@r²SCAN quasiparticle energies with their ground state, 3 runs (48 atoms): from 2.1 min (2 k-points, 3,337 bands, 165 eV screening cutoff) to 5.8 min (2 k-points, 6,456 bands, 260 eV screening cutoff) on 60 vCPUs (AMD EPYC), summing to 11 min.", "G₀W₀@r²SCAN quasiparticle energies with their ground state (48 atoms, 2 k-points, 1,653 bands, 100 eV screening cutoff): 3.5 min on 4 vCPUs (Intel Xeon).", "r²SCAN single point with band energies, 3 runs (48 atoms): from 15 s (16 k-points, bands at 4 k-points) to 2.4 min (72 k-points, bands at 53 k-points) on 16 vCPUs, summing to 3.5 min.", "r²SCAN DFPT permittivity and Born charges with their ground state (48 atoms, 24 k-points): 5.5 min on 16 vCPUs (AMD EPYC).", "BSE@r²SCAN singlet and triplet excitons with their ground state and RPA screening, 4 runs (48 atoms, 43 valence and 10 conduction bands, 532 empty bands in the screening, 50 eV screening cutoff): from 6.4 min (16 k-points) to 31 min (36 k-points) on 16 vCPUs, summing to 57 min.", "BSE@r²SCAN singlet and triplet excitons with their ground state and RPA screening (48 atoms, 12 k-points, 85 valence and 31 conduction bands, 1,736 empty bands in the screening, 110 eV screening cutoff): 25 min on 32 vCPUs (AMD EPYC).", "BSE@G₀W₀@r²SCAN singlet exciton with its quasiparticle energies and ground state (48 atoms, 16 k-points, 43 valence and 10 conduction bands, 1,505 empty bands in the screening, 100 eV screening cutoff): 87 min on 16 vCPUs (Intel Xeon).", "Together these used 66 vCPU-hours."]}}